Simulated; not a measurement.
{"formula": "FeI2F2", "space_group": "Cmmm", "property": "orbital make-up of the electronic states", "method": {"name": "r²SCAN+U+rVV10 (U = 2.5 eV on Fe), with Löwdin's projections of the states", "program": "our DFT code", "known_error": "In our tests on eleven compounds of Cr to Ni, VASP's U, which acts on other orbitals than our DFT code's, gave the d states 1 to 9 points more of the valence edge, in one made the lowest empty state another band's, and moved the d states' centre up by up to 0.4 eV and the anion's p down by up to 0.6 in the five where those were compared, while another choice of orbitals often changes a share by 10 to 60% of itself."}, "notes": ["Our DFT code projects the states on free atoms' orbitals, made orthogonal by Löwdin's method, and our own script averages over energy, so counts and shares are approximate.", "A shell's centre is the mean energy of the middle 80% of its filled states, over all its element's atoms, and its marks are the means around their 10% and 90% points. Its count includes its share of the bonds, so a formally empty shell has one too.", "What a shell has below the lowest energy that is counted, as in the 2s bands of N, O and F, is left out, so its count can be short.", "Energies are from the Fermi level, and states are counted down to −12 eV. A shell may have gaps between its marks, so its centre is a mean and needn't be a level. Weight in a distant band can pull a mark far out, and the centre too.", "The U lowers the filled states of the shell that it acts on and raises the empty ones, so these figures depend on its size.", "Densities of states are of both spins, and are converged to about 5%, except beside narrow peaks and in dips. Those at the Fermi level are averaged over about 0.1 eV, so beside a steep edge they take in its tail.", "The rest of the states lies in shells that aren't named, such as most elements' outer s, or in no orbital, as between the atoms. Most metals' empty p shells aren't projected on, so their neighbours' counts and shares take in part of that weight.", "These states are calculated without spin–orbit coupling, which would split I 5p.", "The remaining notes are on the crystal's structure and ground state.", "r²SCAN+U+rVV10 can choose the wrong magnetic order, or give one to a crystal that really has none."], "caution": "The crystal's structure or ground state is in some doubt; see the notes after the results.", "structure": {"cell": {"a": 6.517, "b": 8.27, "c": 4.103}, "sites": [["Fe", "2a", 0, 0, 0], ["I", "4j", 0, 0.2464, 0.5], ["F", "4g", 0.2765, 0, 0]], "relaxed_in": "r²SCAN+U+rVV10 (U = 2.5 eV on Fe)", "starting_structure": "a calculated one from the Open Quantum Materials Database"}, "values": {"filled_shells": {"Fe 3d": {"electrons_per_atom": 5.8, "centre_eV": -6.61, "lower_mark_eV": -7.7, "upper_mark_eV": -2.7}, "I 5p": {"electrons_per_atom": 5.0, "centre_eV": -2.66, "lower_mark_eV": -4.9, "upper_mark_eV": -1.1}, "F 2p": {"electrons_per_atom": 5.7, "centre_eV": -4.16, "lower_mark_eV": -5.9, "upper_mark_eV": -2.5}}, "states_at_the_fermi_level_per_eV_per_atom": 0.11, "mean_states_per_eV_per_atom_in_ranges_from_the_fermi_level": {"−1.5 to 0 eV": 0.36, "−0.3 to 0 eV": 0.11, "0 to 0.3 eV": 0.11, "0 to 1.5 eV": 0.4}, "shares_at_the_fermi_level_percent": {"I 5p": 91, "Fe 3d": 4, "F 2p": 2, "the rest": 3}, "states_at_the_fermi_level_per_eV_per_atom_of_its_element": {"Fe 3d": 0.019, "I 5p": 0.25, "F 2p": 0.006}}, "ground_state": {"method": "r²SCAN+U+rVV10", "program": "our DFT code", "energy_above_hull_meV_per_atom": 315, "magnetic_order": "antiferromagnetic", "kind_of_order_is_decided_in_this_method": false}, "notes_on_the_results": {"notes": ["Within 1.5 eV of the Fermi level the density of states, per eV and atom and averaged over about 0.1 eV, is highest (0.95) at −1.30 eV. Unaveraged, it is under 0.002, as in a gap or a very light band, from about +1.44 to +1.69 eV.", "The remaining notes are on the crystal's structure and ground state.", "The crystal's relaxation began in space group Immm with 10 atoms in the primitive cell, and ended within 0.03 Å of the higher symmetry of space group Cmmm.", "The magnetic order is undecided, since the states that were compared may fill their orbitals differently.", "An earlier run with moments ended about 12 meV per atom below the ground state that is given, in a state of the electrons that the final runs didn't find again. So the crystal's energy is probably too high by about that, and the differences between its magnetic orders are in doubt.", "The electrons with a U may settle in several states, and this is the lowest that a search found in this cell.", "The crystal comes out as a metal with its U, which suits insulators: a U favours moments, and an order of charges or orbitals that would open a gap can be missed."]}, "run_times": {"this_property": ["Our DFT code, r²SCAN+U+rVV10 single point with density of states (20 atoms, 150 k-points, 640-point k-mesh for the density of states, spin-polarised): 2.6 min on 16 vCPUs (Intel Xeon)."]}}